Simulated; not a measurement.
{"material": "amorphous SiO₂/largely crystalline HfO₂ with an oxide layer of V, at 3.6×10¹⁴ cations/cm²", "family": "thinner and thicker dipole layers between amorphous silica and largely crystalline hafnia", "design": {"dopant": "V", "codopant": null, "share": 50, "cations": 4}, "added_cations_1e14_per_cm2": {"V": 3.63}, "method": "Learned potentials made this structure. NEP89 quenched the two films, and PET-MAD relaxed them, and then, with every mass set to 25 u, melted the middle of the stack at 5000 K, held it at 3200 K for 4.5 ps, cooled it to 1400 K in 9 ps and then to 100 K, and relaxed it. r²SCAN at 500 eV (PAW, Γ point, dipole correction) then relaxed it for up to 12 steps, towards 0.12 eV/Å. Atoms tagged 0 stayed where the potentials put them, and those tagged 2 moved as one body. The undoped stacks' and crystalline oxides' values were calculated beforehand in the DFT code, with the same PAW files. A threshold shift is the vacuum step of a blank, which is the same stack with a layer of HfO₂, less this stack's. The blank's layer has as many cations as this one. What HSE06 adds to the blank is taken from a blank with eight. No cell was tested for whether bonds still join the silica to the hafnia.", "check_against_measurements": "At this dose the method failed its check. With La, Al and Y, mean shifts from the blank were 0.165 V off, where predicting no shift gives 0.166, though the three came out in the measured order. From the stack with no layer, which wasn't the check's zero, they were 0.05 V off. The measured values were interpolated or scaled from other doses, and the other elements and quantities are unchecked at this one. No measured shift was compared for V.", "limits": "There is no silicon channel, gate metal or fixed charge, and the layer was put at the interface by hand. The potentials have no explicit long-range electrostatics. PET-MAD's energies favour large dipoles more than r²SCAN's do, so it probably exaggerates differences between layers. The slab's free faces can set its gap. The melt's height is fixed by an assumed volume for each oxide, which the added thickness mostly repeats.", "note": "This is one small glass. Its step scatters from glass to glass by 0.6 to 1.2 V, depending on the layer, so only the mean of many is a prediction. A state's shares are as the DFT code divides it among the atoms, and another division would give other shares.", "zero_of_the_shifts": "The blank only adds HfO₂ to HfO₂, which should shift nothing, yet its vacuum step lies 0.21 ± 0.05 V from that of the stack with no layer, for an unknown cause. So the zero of these shifts is unsure by about that much, and those from the blank were mostly more negative than the measured ones. This layer's mean shift is negative from the blank and positive from the stack with no layer, so the calculation doesn't show which way it moves a threshold.", "threshold_shift_of_all_cells_V": {"mean": -0.183, "standard_error": 0.064, "cells": 127, "mean_from_the_stack_with_no_layer": 0.032}, "r2SCAN": {"vacuum_step_hafnia_less_silica_eV": -0.645, "slab_gap_eV": 1.511, "highest_filled_state_shares": {"O": 0.95, "Si": 0.0, "Hf": 0.05, "V": 0.0}, "lowest_empty_state_shares": {"O": 0.21, "Si": 0.0, "Hf": 0.04, "V": 0.75}, "threshold_shift_V": -0.766, "largest_force_left_eV_per_angstrom": 0.235, "dopants": {"V": {"effective_coordination_number": 4.31, "oxygen_bond_angstrom": 1.754, "share_of_its_oxygens_on_Si": 0.24, "share_of_its_oxygens_on_Hf": 0.65}}, "Si_O_Si_bridges": 45, "oxygens_on_one_Si": 6, "O_O_bonds": 0}, "structure_from_the_learned_potentials": {"cell_angstrom": [10.5, 10.5, 28.0], "elements": "O Si O Si O O Si Si O Si O Si O O O O Si O O O O Si Si O O O Si O O O O O Si O O O O Si O O O O Si O O Si Si Si O O O Si O O Si O O O O O O Si Si O O O O O Si Si Si Si O Hf O O Hf O O O Hf Hf O O O Hf O Hf O Hf O O Hf O O O O Hf O O O O O Hf Hf O O Hf Hf O O Hf Hf O Hf O O Hf O O O O O O O O Hf O Hf O Hf O O O O O O Hf O O O Hf Hf Hf O O V O O V V O O O O O O V", "tags": "00111000011111000101011110011001010101110110101111110011011000000000001111222222211212111121222212111111212122222222212111122221112212121111211111111111111111", "positions_angstrom": [[10.264, 2.8, 5.283], [2.263, 7.018, 6.828], [3.279, 6.336, 12.942], [7.028, 7.864, 12.99], [3.951, 7.406, 10.654], [3.798, 2.827, 8.072], [10.419, 5.594, 7.323], [8.931, 3.667, 5.792], [3.517, 6.931, 5.824], [3.937, 7.7, 12.272], [4.528, 10.425, 10.465], [4.247, 3.34, 9.493], [7.5, 4.013, 11.329], [7.211, 9.498, 10.246], [2.628, 7.058, 8.408], [5.298, 7.05, 7.648], [6.586, 6.3, 8.24], [9.246, 2.99, 14.07], [7.691, 7.498, 8.306], [8.87, 6.234, 10.34], [1.378, 5.684, 6.644], [8.259, 10.284, 11.39], [3.191, 0.758, 10.991], [8.744, 2.641, 9.62], [9.634, 0.227, 10.528], [4.754, 1.205, 6.131], [3.985, 2.627, 6.468], [7.248, 6.383, 12.351], [3.994, 0.319, 15.338], [5.816, 10.239, 8.102], [1.142, 0.468, 5.913], [2.979, 8.882, 12.783], [9.658, 3.0, 8.353], [3.174, 1.161, 12.595], [2.437, 2.69, 5.92], [2.91, 3.863, 12.282], [10.167, 6.987, 8.1], [7.512, 5.614, 10.976], [3.849, 4.903, 9.59], [8.072, 8.971, 12.414], [7.506, 3.908, 5.006], [1.777, 10.491, 10.635], [5.999, 10.449, 9.744], [3.308, 9.922, 7.223], [6.858, 1.231, 10.587], [5.055, 7.336, 6.061], [0.413, 9.922, 9.847], [9.122, 7.398, 9.231], [6.412, 5.828, 9.786], [5.868, 3.187, 9.513], [10.096, 8.483, 9.976], [2.182, 5.317, 12.289], [1.452, 8.335, 6.319], [1.031, 9.946, 8.32], [3.076, 6.329, 9.796], [3.441, 2.248, 10.376], [5.306, 8.948, 5.837], [1.849, 5.887, 10.793], [5.44, 8.131, 12.74], [5.923, 6.235, 5.196], [10.247, 4.506, 8.505], [1.723, 9.815, 6.898], [6.281, 4.722, 5.767], [6.855, 5.044, 7.256], [4.933, 3.802, 5.839], [8.547, 2.899, 7.175], [9.44, 5.187, 6.102], [0.447, 2.175, 7.768], [0.943, 2.064, 6.198], [4.836, 10.209, 6.796], [2.95, 2.622, 13.321], [7.254, 2.802, 10.266], [9.832, 6.798, 14.705], [0.492, 9.487, 17.322], [0.587, 6.381, 22.931], [0.582, 8.822, 22.993], [9.336, 2.435, 22.57], [2.333, 6.43, 20.972], [4.082, 6.38, 22.929], [2.334, 1.182, 20.988], [2.333, 7.676, 22.561], [4.298, 9.274, 17.44], [8.466, 0.904, 12.63], [9.333, 9.155, 21.179], [1.428, 2.504, 13.952], [5.836, 2.434, 22.57], [8.075, 5.648, 16.39], [7.653, 9.805, 17.277], [9.354, 3.392, 17.66], [2.353, 1.244, 18.904], [5.83, 6.434, 20.972], [0.497, 4.341, 15.722], [0.586, 5.017, 21.454], [2.334, 3.9, 21.173], [7.584, 8.823, 22.994], [0.584, 3.579, 22.989], [7.526, 0.037, 19.21], [9.334, 7.678, 22.563], [7.414, 2.571, 18.911], [5.828, 0.314, 17.146], [6.317, 8.26, 17.741], [0.937, 9.593, 15.393], [3.986, 7.756, 18.742], [0.826, 3.962, 17.734], [4.084, 10.269, 21.47], [2.436, 10.282, 17.49], [9.336, 6.43, 20.976], [2.74, 9.472, 14.674], [7.585, 10.27, 21.473], [5.835, 3.905, 21.175], [7.585, 1.137, 22.947], [2.334, 2.432, 22.571], [0.584, 10.269, 21.471], [9.338, 3.9, 21.171], [7.587, 5.017, 21.452], [0.587, 1.135, 22.947], [4.082, 8.821, 22.991], [9.308, 1.68, 18.942], [4.085, 1.135, 22.946], [7.971, 0.185, 15.268], [4.113, 5.237, 19.386], [4.181, 0.061, 19.294], [3.602, 8.248, 15.915], [5.835, 9.159, 21.183], [7.588, 3.58, 22.985], [5.834, 1.186, 20.988], [5.833, 7.677, 22.561], [4.06, 2.713, 19.344], [5.804, 6.527, 18.784], [9.413, 0.402, 17.424], [4.084, 5.016, 21.454], [2.333, 9.155, 21.18], [5.397, 5.144, 17.346], [9.335, 1.181, 20.99], [9.067, 8.385, 16.834], [7.582, 6.382, 22.925], [0.629, 10.492, 19.307], [5.261, 1.829, 15.454], [0.686, 2.473, 19.101], [5.276, 2.81, 17.298], [4.083, 3.578, 22.987], [7.385, 4.012, 17.359], [2.299, 6.583, 18.878], [5.742, 1.466, 18.93], [7.276, 7.764, 14.602], [2.65, 5.156, 17.436], [3.986, 3.991, 18.008], [7.319, 5.276, 19.154], [2.563, 2.773, 17.444], [0.234, 3.755, 14.192], [8.586, 7.103, 15.625], [6.282, 1.47, 13.733], [1.061, 7.783, 18.055], [0.784, 5.203, 19.278], [0.759, 5.017, 13.041], [4.001, 2.974, 14.476], [7.222, 2.681, 15.718], [7.908, 1.494, 14.221]]}, "structure_after_r2SCAN": {"cell_angstrom": [10.5, 10.5, 28.0], "elements": "O Si O Si O O Si Si O Si O Si O O O O Si O O O O Si Si O O O Si O O O O O Si O O O O Si O O O O Si O O Si Si Si O O O Si O O Si O O O O O O Si Si O O O O O Si Si Si Si O Hf O O Hf O O O Hf Hf O O O Hf O Hf O Hf O O Hf O O O O Hf O O O O O Hf Hf O O Hf Hf O O Hf Hf O Hf O O Hf O O O O O O O O Hf O Hf O Hf O O O O O O Hf O O O Hf Hf Hf O O V O O V V O O O O O O V", "tags": "00111000011111000101011110011001010101110110101111110011011000000000001111222222211212111121222212111111212122222222212111122221112212121111211111111111111111", "positions_angstrom": [[10.264, 2.8, 5.283], [2.263, 7.018, 6.828], [3.269, 6.303, 12.885], [7.046, 7.763, 12.935], [3.948, 7.39, 10.622], [3.798, 2.827, 8.072], [10.419, 5.594, 7.323], [8.931, 3.667, 5.792], [3.517, 6.931, 5.824], [3.95, 7.667, 12.233], [4.549, 10.297, 10.491], [4.333, 3.369, 9.447], [7.504, 3.981, 11.225], [7.278, 9.634, 10.238], [2.628, 7.058, 8.408], [5.298, 7.05, 7.648], [6.586, 6.3, 8.24], [9.112, 2.99, 13.777], [7.691, 7.498, 8.306], [8.862, 6.238, 10.341], [1.378, 5.684, 6.644], [8.401, 10.075, 11.392], [3.283, 0.732, 10.968], [8.745, 2.556, 9.591], [9.767, 0.185, 10.659], [4.754, 1.205, 6.131], [3.985, 2.627, 6.468], [7.248, 6.249, 12.391], [4.154, 0.3, 15.204], [5.816, 10.239, 8.102], [1.142, 0.468, 5.913], [3.003, 8.861, 12.724], [9.658, 3.0, 8.353], [3.141, 1.142, 12.575], [2.437, 2.69, 5.92], [2.852, 3.84, 12.201], [10.167, 6.987, 8.1], [7.506, 5.586, 10.957], [3.841, 4.899, 9.582], [8.211, 8.716, 12.292], [7.506, 3.908, 5.006], [1.862, 10.493, 10.585], [5.994, 10.5, 9.735], [3.308, 9.922, 7.223], [6.561, 1.395, 10.39], [5.055, 7.336, 6.061], [0.485, 9.9, 9.858], [9.118, 7.39, 9.224], [6.397, 5.902, 9.805], [5.949, 3.416, 9.268], [10.092, 8.491, 9.952], [2.16, 5.309, 12.222], [1.452, 8.335, 6.319], [1.031, 9.946, 8.32], [3.076, 6.318, 9.776], [3.689, 2.214, 10.396], [5.306, 8.948, 5.837], [1.822, 5.89, 10.739], [5.479, 8.074, 12.641], [5.923, 6.235, 5.196], [10.247, 4.506, 8.505], [1.723, 9.815, 6.898], [6.281, 4.722, 5.767], [6.855, 5.044, 7.256], [4.933, 3.802, 5.839], [8.547, 2.899, 7.175], [9.44, 5.187, 6.102], [0.447, 2.175, 7.768], [0.943, 2.064, 6.198], [4.836, 10.209, 6.796], [2.883, 2.622, 13.265], [7.212, 2.834, 10.108], [9.905, 7.016, 14.712], [0.371, 9.85, 17.084], [0.432, 6.717, 22.748], [0.426, 9.159, 22.809], [9.181, 2.771, 22.386], [2.177, 6.766, 20.789], [3.927, 6.716, 22.746], [2.178, 1.518, 20.805], [2.177, 8.012, 22.378], [4.146, 9.589, 17.264], [8.21, 0.758, 12.514], [9.178, 9.491, 20.996], [1.324, 2.503, 13.818], [5.68, 2.771, 22.387], [8.113, 5.91, 16.37], [7.502, 10.096, 17.146], [9.219, 3.663, 17.529], [2.202, 1.589, 18.721], [5.675, 6.77, 20.788], [0.316, 4.347, 15.524], [0.43, 5.353, 21.271], [2.178, 4.236, 20.99], [7.429, 9.159, 22.811], [0.429, 3.915, 22.805], [7.453, 0.322, 19.052], [9.178, 8.014, 22.379], [7.268, 2.854, 18.749], [5.695, 0.63, 17.102], [6.168, 8.55, 17.545], [0.853, 9.932, 15.162], [3.849, 8.076, 18.593], [0.662, 4.272, 17.601], [3.928, 10.605, 21.287], [2.314, 10.671, 17.274], [9.181, 6.766, 20.792], [2.68, 9.665, 14.519], [7.43, 10.607, 21.289], [5.68, 4.241, 20.992], [7.43, 1.473, 22.764], [2.179, 2.768, 22.387], [0.428, 10.605, 21.288], [9.182, 4.237, 20.988], [7.432, 5.353, 21.268], [0.432, 1.472, 22.764], [3.927, 9.157, 22.807], [9.184, 1.944, 18.751], [3.93, 1.471, 22.762], [7.411, 0.476, 15.109], [3.945, 5.56, 19.186], [4.014, 0.389, 19.124], [3.311, 8.442, 15.872], [5.68, 9.495, 21.0], [7.432, 3.916, 22.802], [5.679, 1.522, 20.805], [5.678, 8.013, 22.378], [3.894, 3.072, 19.162], [5.645, 6.83, 18.608], [9.253, 0.739, 17.147], [3.928, 5.352, 21.27], [2.178, 9.491, 20.996], [5.234, 5.432, 17.153], [9.179, 1.518, 20.806], [8.967, 8.713, 16.683], [7.427, 6.718, 22.742], [0.446, 10.851, 19.076], [5.309, 1.955, 15.369], [0.546, 2.816, 18.964], [5.075, 3.074, 17.1], [3.928, 3.914, 22.803], [7.275, 4.269, 17.21], [2.144, 6.935, 18.681], [5.559, 1.826, 18.788], [7.258, 7.822, 14.535], [2.486, 5.496, 17.227], [3.823, 4.341, 17.793], [7.144, 5.588, 18.992], [2.399, 3.108, 17.274], [0.132, 3.747, 14.012], [8.617, 7.331, 15.575], [6.223, 2.083, 13.438], [0.934, 8.167, 17.875], [0.628, 5.563, 19.088], [0.709, 5.024, 12.942], [3.861, 2.96, 14.466], [7.136, 2.971, 15.627], [7.743, 1.696, 13.944]]}, "run_times": ["melt and quench of 2 cells with the learned potential PET-MAD, 64 runs (158 atoms): 4,164 to 5,514 s each on 4 vCPUs (AMD EPYC).", "r²SCAN relaxation, 128 runs (158 atoms): 107 to 878 s each on 16 vCPUs (AMD EPYC, Intel Xeon).", "HSE06 single point, 4 runs (158 atoms): 490 to 1,251 s each on 16 vCPUs (AMD EPYC, Intel Xeon)."]}